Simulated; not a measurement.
{"formula": "Ba3Ga2SnSi", "space_group": "Imm2", "property": "band gap", "method": {"name": "HSE06, without phonons or spin–orbit coupling", "program": "dft", "known_error": "In our tests HSE06 closed several narrow gaps, of up to 0.3 eV, and an optical one of 0.75 eV. A zero can also be false where the real crystal has a lower symmetry."}, "structure": {"cell": {"a": 4.429, "b": 5.159, "c": 20.131}, "sites": [["Ba", "2a", 0, 0, 0], ["Ba", "2a", 0, 0, 0.3642], ["Ba", "2b", 0, 0.5, 0.6756], ["Ga", "2b", 0, 0.5, 0.1134], ["Ga", "2b", 0, 0.5, 0.2354], ["Sn", "2a", 0, 0, 0.8126], ["Si", "2a", 0, 0, 0.5467]], "relaxed_in": "r²SCAN", "starting_structure": "a calculated one from the Open Quantum Materials Database"}, "values": {"band_gap_eV": 0.0, "band_gap_with_spin_orbit_eV": null}, "ground_state": {"method": "r²SCAN", "program": "dft", "energy_above_hull_meV_per_atom": 23, "band_gap_eV": 0.0, "band_gap_with_spin_orbit_eV": 0.0, "magnetic_order": "none"}, "notes_on_the_results": {"notes": ["HSE06 with spin–orbit coupling wasn't run, since so plain a metal would have no gap with it either."]}, "run_times": {"this_property": ["HSE06 single point with band energies (7 atoms, 64 k-points, bands at 7 k-points): 25 s on 16 vCPUs (AMD EPYC)."]}}